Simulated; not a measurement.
{"formula": "C8H4B2S6", "space_group": "P2_1/c", "property": "effective masses", "method": {"name": "r²SCAN+rVV10 without spin–orbit coupling or phonons, as the bare bands' conductivity masses, averaged over each edge's carriers at 300 K", "program": "The DFT code and BoltzTraP2 26.3.1"}, "notes": ["A carrier's mass is the harmonic mean over directions.", "The distance to the next band is the least at one k-point, among the states within 0.1 eV of the edge.", "A density-of-states mass gives the effective density of states at 300 K, and can lie under the conductivity mass where a band isn't parabolic.", "Coordinates of k are in the reciprocal axes of the conventional cell.", "The remaining notes are on the crystal's structure and ground state.", "In a crystal of molecules, the gap in r²SCAN+rVV10 was typically 35 to 45% narrower than by G₀W₀ in our tests."], "values": {"electron_mass_mₑ": 5.0, "electron_masses_by_direction_mₑ": {"along b": 2.9, "at 21° from [101]": 6.4, "at 23° from [10−1]": 10}, "electron_density_of_states_mass_mₑ": 4.3, "effective_density_of_conduction_states_at_300_K_per_cm3": 2.2e+20, "conduction_bottom_at": "zone-boundary point k = (0.5, 0, 0)", "distance_to_the_next_conduction_band_eV": 0.07, "hole_mass_mₑ": 3.4, "hole_masses_by_direction_mₑ": {"along b": 1.4, "along c": 6.9, "along a": 46}, "hole_density_of_states_mass_mₑ": 3.9, "effective_density_of_valence_states_at_300_K_per_cm3": 1.9e+20, "valence_top_at": "Γ", "distance_to_the_next_valence_band_eV": 0.07}, "structure": {"cell": {"a": 13.534, "b": 7.454, "c": 5.833, "beta": 89.55}, "sites": [["C", "4e", 0.148, 0.0644, 0.469], ["C", "4e", 0.1948, 0.5831, 0.5994], ["C", "4e", 0.2478, 0.0386, 0.4462], ["C", "4e", 0.2748, 0.5454, 0.7342], ["H", "4e", 0.1077, 0.1255, 0.609], ["H", "4e", 0.1928, 0.6459, 0.4325], ["B", "4e", 0.441, 0.001, 0.4596], ["S", "4e", 0.0878, 0.516, 0.733], ["S", "4e", 0.3425, 0.089, 0.6357], ["S", "4e", 0.4004, 0.5837, 0.6874]], "relaxed_in": "r²SCAN+rVV10", "starting_structure": "a measured one from the Crystallography Open Database"}, "ground_state": {"method": "r²SCAN+rVV10", "program": "dft", "energy_above_hull_meV_per_atom": 234, "magnetic_order": "none"}, "notes_on_the_results": {"on_the_method": {"known_error": "We have no test on crystals of molecules or on bands as narrow as its electrons' and holes', whose masses depend strongly on the functional, and whose real carriers often hop as small polarons."}}, "run_times": {"this_property": ["r²SCAN+rVV10 single point with band energies, 5 runs (40 atoms, 18 k-points): from 28 s (bands at 33 k-points) to 76 s (bands at 320 k-points) on 16 vCPUs (Intel Xeon), summing to 4.8 min.", "BoltzTraP2, band interpolation and Boltzmann transport (40 atoms, 6 bands, 471 irreducible k-points): 3 s on 4 vCPUs (Intel Xeon).", "Together these used 78 vCPU-minutes."]}}